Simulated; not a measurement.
{"formula": "AcSF", "space_group": "P4/nmm", "property": "point defect", "of": {"defect": "Zr on Ac's site"}, "method": {"name": "HSE06 supercell at one k-point, with the atoms held where r²SCAN left them after a search in PBEsol, and corrected for its size", "program": "VASP 6.6.1, with our DFT code for the band gap and the permittivities, and pydefect 0.10.1 for the correction", "known_error": "Twenty donors' levels were 0.13 eV from measured ones on average, but the eight deeper than 0.1 eV were 0.3 off and the worst 1.2."}, "notes": ["Charges from +1 to −1 were calculated, in a supercell of 48 atoms whose images lie 11.0 Å apart. There, at one mean-value k-point, away from Γ, VASP relaxed eleven defect structures with PBEsol, and then, with r²SCAN, the best at each charge that the defect held. A relaxation stops, often at its first step in the second functional, once it is predicted to gain under 4 meV more in the first or 8 meV in the second, and that gain is counted. One that runs out of steps may have up to 50 meV left. The size correction (after Kumagai and Oba) uses a static permittivity of 15.4 to 15.9 by axis.", "Where Zr has a partly filled d or f shell, its levels are less sure, since its structures and spins come from semilocal functionals, and a hybrid too can misplace such a shell.", "Only the nearest neighbours are listed, so longer bonds may be left out.", "The remaining notes are on the crystal's structure and ground state.", "The gap in r²SCAN is typically 20 to 30% too narrow, by our tests."], "caution": "Some of these results are doubtful; see the notes after them.", "values": {"host_band_gap_eV": 2.92, "stable_charges": [1, 0], "further_charges_may_be_stable": true, "transition_levels": [{"charges": "+1/0", "above_valence_band_eV": null, "below_conduction_band_eV": null}]}, "structure": {"origin_choice": 2, "cell": {"a": 4.218, "c": 7.1}, "sites": [["Ac", "2c", 0.25, 0.25, 0.2299], ["S", "2c", 0.25, 0.25, 0.6566], ["F", "2a", 0.75, 0.25, 0]], "relaxed_in": "r²SCAN", "starting_structure": "a guess, made by putting other elements into another crystal's structure, and relaxing or resizing it with learned potentials"}, "ground_state": {"method": "r²SCAN", "program": "our DFT code", "energy_above_hull_meV_per_atom": 0, "magnetic_order": "none"}, "notes_on_the_results": {"notes": ["VASP then ran HSE06 on three of the defect's structures and on the perfect cell, with the atoms held. Those are the states that were stable in r²SCAN or might become so, with any other spin that lay lowest in PBEsol but that neither of the two could hold, and the hybrid hasn't tested any other charge. The valence-band top is the perfect cell's highest level, moved by r²SCAN's step from its k-point to the true top, and the gap of 2.9 eV is HSE06's by our DFT code. These values leave out spin–orbit coupling, which narrows the ground state's gap by 0.07 eV.", "As the Fermi level rises through the gap, the defect's charge goes from +1 to 0. (+1/0) isn't settled: at a charge of 0, the study in r²SCAN, with self-interaction taken out, traps its electron, and the hybrid binds it less than that study does, and by under 0.6 eV if at all, on a structure from that study. It isn't known whether the defect can turn negative.", "Counting from the valence-band top, the study from r²SCAN's energies, in the same gap, has (+1/0) at 2.35 eV. That study's energy at a charge of 0 isn't plain r²SCAN's, whose self-interaction tends to spread a carrier. The trapped electron's energy is taken from its orbital, as calculated in the same structure without that carrier.", "At a charge of +1, it has 5 S at 2.38 to 2.61 Å, where Ac had 4 F at 2.67 Å and 5 S at 3.03 to 3.09 Å (of which 4 F are now 3.51 Å away), and lies 0.9 Å off the site.", "With self-interaction taken out, the study in r²SCAN traps an electron 0.57 eV from the conduction-band bottom, at a charge of 0. Methods can differ by half an eV or more on such a carrier, even on one structure.", "These further numbers aren't settled. A state at a charge of 0 isn't counted, since a carrier is bound less than in r²SCAN with its self-interaction taken out. If it is counted, then by HSE06's own states, at +1 and 0, (+1/0) lies 0.27 eV below the conduction-band bottom.", "No starting structure put a second electron into the first one's distortion, so a state with two may lie lower than any here, which would deepen its level or add one.", "HSE06 often makes so wide a gap too narrow, by a few tenths of an eV or, in the widest, by over 2 eV, so levels may lie further from one edge or both than is given, and one just inside the true gap may be missed."]}, "run_times": {"this_property": ["Our DFT code, r²SCAN single point (6 atoms, 64 k-points): 4 s on 4 vCPUs (Intel Xeon).", "Our DFT code, HSE06 single point with band energies (6 atoms, 64 k-points, bands at 1 k-point): 24 s on 16 vCPUs (AMD EPYC).", "Our DFT code, r²SCAN single point with band energies (6 atoms, 144 k-points, bands at 4 k-points): 7 s on 4 vCPUs (Intel Xeon).", "Our DFT code, r²SCAN DFPT Γ-point phonons, permittivity and Born charges with their ground state (6 atoms, 128 k-points, 128-point k-mesh for the field's response in a reduced basis, 864-point k-mesh for the sum of the electric susceptibility): 65 s on 16 vCPUs (Intel Xeon).", "pydefect, finite-size charge corrections, 17 runs: 2 to 4 s each on 4 vCPUs, summing to 40 s.", "Its runs, timed or not, include those on the perfect crystal, and the semilocal search for the defect's structures."]}}